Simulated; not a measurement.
{"formula": "Sr3Pt2Si4", "space_group": "C2/m", "property": "orbital make-up of the electronic states", "method": {"name": "r²SCAN, with Löwdin's projections of the states", "program": "our DFT code", "known_error": "In our tests on 61 crystals, our DFT code and VASP agreed within 0.05 eV on a centre and 1 point on a share nine times in ten, but another choice of orbitals often changes a share by 10 to 60% of itself, and typically moves a centre by 0.1 eV, or by 0.3 for an early metal's d and 0.7 for a metal's p."}, "notes": ["Our DFT code projects the states on free atoms' orbitals, made orthogonal by Löwdin's method, and our own script averages over energy, so counts and shares are approximate.", "A shell's centre is the mean energy of the middle 80% of its filled states, over all its element's atoms, and its marks are the means around their 10% and 90% points. Its count includes its share of the bonds, so a formally empty shell has one too.", "Energies are from the Fermi level, and states are counted down to −12 eV, or −17 for Si 3p. A shell may have gaps between its marks, so its centre is a mean and needn't be a level. Weight in a distant band can pull a mark far out, and the centre too.", "Densities of states are of both spins, and are converged to about 5%, except beside narrow peaks and in dips. Those at the Fermi level are averaged over about 0.1 eV, so beside a steep edge they take in its tail.", "The rest of the states lies in shells that aren't named, such as most elements' outer s, or in no orbital, as between the atoms. Most metals' empty p shells aren't projected on, so their neighbours' counts and shares take in part of that weight.", "The empty d shell of Sr is projected on for the shares, and not for the counts.", "The d shell of Sr is wide enough to take in part of the neighbours' states, so its weight at the Fermi level can be too high.", "These states are calculated without spin–orbit coupling, which would split Pt 5d."], "values": {"filled_shells": {"Pt 5d": {"electrons_per_atom": 9.2, "centre_eV": -3.76, "lower_mark_eV": -5.3, "upper_mark_eV": -2.2}, "Si 3p": {"electrons_per_atom": 3.3, "centre_eV": -2.99, "lower_mark_eV": -6.4, "upper_mark_eV": -0.7}}, "states_at_the_fermi_level_per_eV_per_atom": 0.26, "mean_states_per_eV_per_atom_in_ranges_from_the_fermi_level": {"−1.5 to 0 eV": 0.46, "−0.3 to 0 eV": 0.25, "0 to 0.3 eV": 0.32, "0 to 1.5 eV": 0.41}, "shares_at_the_fermi_level_percent": {"Si 3p": 41, "Sr 4d": 30, "Pt 5d": 15, "the rest": 14}, "states_at_the_fermi_level_per_eV_per_atom_of_its_element": {"Sr 4d": 0.23, "Pt 5d": 0.17, "Si 3p": 0.24}}, "structure": {"cell": {"a": 12.043, "b": 3.981, "c": 8.76, "beta": 94.9}, "sites": [["Sr", "2a", 0, 0, 0], ["Sr", "4i", 0.3317, 0, 0.3352], ["Pt", "4i", 0.3902, 0, 0.7225], ["Si", "4i", 0.0526, 0, 0.3892], ["Si", "4i", 0.2803, 0, 0.9383]], "relaxed_in": "r²SCAN", "starting_structure": "a calculated one from the Alexandria database"}, "ground_state": {"method": "r²SCAN", "program": "our DFT code", "energy_above_hull_meV_per_atom": 23, "magnetic_order": "none"}, "notes_on_the_results": {"notes": ["Within 1.5 eV of the Fermi level the density of states, per eV and atom and averaged over about 0.1 eV, is highest (0.62) at −0.95 eV. Within 1.5 eV of the Fermi level it is lowest (0.23) at −0.05 eV."]}, "run_times": {"this_property": ["Our DFT code, r²SCAN single point with density of states, 2 runs (9 atoms, 324 k-points, 2,312-point k-mesh for the density of states): 40 to 43 s each on 16 vCPUs (AMD EPYC).", "Of these, the runs added for the analysis of the shells (methods run: r²SCAN) used 11 vCPU-minutes.", "Of these, the runs added for the analysis of the Fermi level (methods run: r²SCAN) used 11 vCPU-minutes.", "A calculation may also rest on runs that weren't added for it."]}}